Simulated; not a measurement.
{"formula": "Mg5AgIn", "space_group": "P4/mmm", "property": "plasma frequency and Fermi velocity", "method": {"name": "r²SCAN", "program": "The DFT code and BoltzTraP2 26.3.1", "known_error": "In our tests on 28 metals, its plasma frequencies missed the measured ones by 13% in the median and were mostly too high, most of all in the magnets Fe and FeSn, at 1.7 and 2.6 times the measured."}, "notes": ["BoltzTraP2 interpolated the bands from 320 irreducible k-points. The sums over the Fermi surface are at 300 K, without spin–orbit coupling. The plasma frequency is Drude's, unscreened. All electrons are taken to have one mean free path λ, which isn't calculated. Correlations that make electrons heavier are left out."], "values": {"plasma_frequency_eV": 7.11, "rms_fermi_velocity_1e5_m_per_s": 11.5, "resistivity_times_mean_free_path_1e-16_ohm_m2": 11.6, "lowest_plasma_frequency_eV": 7.03, "highest_plasma_frequency_eV": 7.15, "resistivity_times_mean_free_path_along_best_axis_1e-16_ohm_m2": 11.3, "resistivity_times_mean_free_path_along_worst_axis_1e-16_ohm_m2": 12.1}, "structure": {"cell": {"a": 4.569, "c": 7.527}, "sites": [["Mg", "1a", 0, 0, 0], ["Mg", "4i", 0, 0.5, 0.2874], ["Ag", "1d", 0.5, 0.5, 0.5], ["In", "1c", 0.5, 0.5, 0]], "relaxed_in": "r²SCAN", "starting_structure": "a calculated one from the Alexandria database"}, "ground_state": {"method": "r²SCAN", "program": "dft", "energy_above_hull_meV_per_atom": 73, "magnetic_order": "none"}, "notes_on_the_results": {"notes": ["The plasma frequency is 7.15 eV in the ab plane and 7.03 along c, with a root mean square of 7.11. On their own k-mesh, these sums have 0.33 states per eV and atom at the Fermi level.", "The resistivity times λ is 11.3 × 10⁻¹⁶ Ω m² in the ab plane and 12.1 along c, with a harmonic mean of 11.6."]}, "run_times": {"this_property": ["r²SCAN single point with band energies, 2 runs (7 atoms, 294 k-points): 10 s (bands at 60 k-points) and 10 s (bands at 129 k-points) on 4 vCPUs.", "r²SCAN single point with band energies, 3 runs (7 atoms, 294 k-points, bands at 320 k-points): 8 to 9 s each on 16 vCPUs (AMD EPYC), summing to 25 s.", "BoltzTraP2, band interpolation and Boltzmann transport, 3 runs (7 atoms): from 9 s (6 bands, 60 irreducible k-points) to 11 s (7 bands, 320 irreducible k-points) on 4 vCPUs (AMD EPYC), summing to 30 s.", "Together these used 10 vCPU-minutes."]}}